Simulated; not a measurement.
{"formula": "CaCo2CP", "space_group": "Cmcm", "property": "plasma frequency and Fermi velocity", "method": {"name": "r²SCAN", "program": "The DFT code and BoltzTraP2 26.3.1", "known_error": "In our tests on 28 metals, its plasma frequencies missed the measured ones by 13% in the median and were mostly too high, most of all in the magnets Fe and FeSn, at 1.7 and 2.6 times the measured."}, "notes": ["BoltzTraP2 interpolated the bands from 285 irreducible k-points. The sums over the Fermi surface are at 300 K, without spin–orbit coupling. The plasma frequency is Drude's, unscreened. All electrons are taken to have one mean free path λ, which isn't calculated. Correlations that make electrons heavier are left out.", "The remaining notes are on the crystal's structure and ground state.", "r²SCAN puts the magnetic metals Cr, Fe and Co too low in energy beside many of their compounds, so one that has been made can seem unstable, most of all where that element is among its competing phases."], "structure": {"cell": {"a": 3.711, "b": 10.261, "c": 6.547}, "sites": [["Ca", "4c", 0, 0.4514, 0.25], ["Co", "8f", 0, 0.1644, 0.0546], ["C", "4a", 0, 0, 0], ["P", "4c", 0, 0.731, 0.25]], "relaxed_in": "r²SCAN", "starting_structure": "a calculated one from the Alexandria database"}, "values": {"plasma_frequency_eV": 3.57, "rms_fermi_velocity_1e5_m_per_s": 4.37, "resistivity_times_mean_free_path_1e-16_ohm_m2": 17.5, "lowest_plasma_frequency_eV": 2.84, "highest_plasma_frequency_eV": 4.08, "resistivity_times_mean_free_path_along_best_axis_1e-16_ohm_m2": 14.1, "resistivity_times_mean_free_path_along_worst_axis_1e-16_ohm_m2": 27.3}, "ground_state": {"method": "r²SCAN", "program": "dft", "energy_above_hull_meV_per_atom": 120, "magnetic_order": "none"}, "notes_on_the_results": {"notes": ["The plasma frequency is 4.08 eV along b, 3.67 along c and 2.84 along a, with a root mean square of 3.57. On their own k-mesh, these sums have 0.32 states per eV and atom at the Fermi level.", "The resistivity times λ is 14.1 × 10⁻¹⁶ Ω m² along b, 15.7 along c and 27.3 along a, with a harmonic mean of 17.5."]}, "run_times": {"this_property": ["r²SCAN single point with band energies, 3 runs (10 atoms, 384 k-points): from 6 s (bands at 120 k-points) to 13 s (bands at 320 k-points) on 16 vCPUs (AMD EPYC), summing to 28 s.", "BoltzTraP2, band interpolation and Boltzmann transport, 2 runs (10 atoms, 5 bands): 4 s (120 irreducible k-points) and 5 s (285 irreducible k-points) on 4 vCPUs (AMD EPYC).", "Together these used 8.1 vCPU-minutes."]}}